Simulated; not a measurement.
{"material": "amorphous SiO₂/largely crystalline HfO₂ with an oxide layer of 75% Ca and 25% Ra", "family": "dipole layers between amorphous silica and largely crystalline hafnia", "design": {"dopant": "Ca", "codopant": "Ra", "share": 25}, "added_cations_1e14_per_cm2": {"Ca": 5.44, "Ra": 1.81}, "method": "Learned potentials made this structure. NEP89 quenched the two films, and PET-MAD relaxed them, and then, with every mass set to 25 u, melted the middle of the stack at 5000 K, held it at 3200 K for 4.5 ps, cooled it to 1400 K in 9 ps and then to 100 K, and relaxed it. r²SCAN at 500 eV (PAW, Γ point, dipole correction) then relaxed it for up to 12 steps, towards 0.12 eV/Å. Atoms tagged 0 stayed where the potentials put them, and those tagged 2 moved as one body. The undoped stacks' and crystalline oxides' values were calculated beforehand in the DFT code, with the same PAW files. A threshold shift is the vacuum step of a blank, which is the same stack with a layer of HfO₂, less this stack's.", "check_against_measurements": "This method missed its check: for six elements, differences between mean shifts were 0.32 V off, where 0.25 was allowed and predicting no change gives 0.44. That supports a large change's direction, and not its size. The other quantities are unchecked. No measured shift was compared for Ca. No measured shift was compared for Ra.", "limits": "There is no silicon channel, gate metal or fixed charge, and the layer was put at the interface by hand. The potentials have no explicit long-range electrostatics. PET-MAD's energies favour large dipoles more than r²SCAN's do, so it probably exaggerates differences between layers. The slab's free faces can set its gap. The melt's height is fixed by an assumed volume for each oxide, which the added thickness mostly repeats.", "note": "This is one small glass. Its step scatters from glass to glass by 0.6 to 1.2 V, depending on the layer, so only the mean of many is a prediction. A state's shares are as the DFT code divides it among the atoms, and another division would give other shares.", "zero_of_the_shifts": "The blank only adds HfO₂ to HfO₂, which should shift nothing, yet its vacuum step lies 0.26 ± 0.05 V from that of the stack with no layer, for an unknown cause. So the zero of these shifts is unsure by about that much, and those from the blank were mostly more negative than the measured ones.", "threshold_shift_of_all_cells_V": {"mean": -1.107, "standard_error": 0.083, "cells": 127, "mean_from_the_stack_with_no_layer": -0.846}, "r2SCAN": {"vacuum_step_hafnia_less_silica_eV": -2.447, "slab_gap_eV": 3.319, "highest_filled_state_shares": {"Si": 0.05, "O": 0.94, "Hf": 0.0, "Ra": 0.0, "Ca": 0.02}, "lowest_empty_state_shares": {"Si": 0.0, "O": 0.4, "Hf": 0.6, "Ra": 0.0, "Ca": 0.0}, "threshold_shift_V": 0.831, "largest_force_left_eV_per_angstrom": 0.09, "dopants": {"Ca": {"effective_coordination_number": 4.7, "oxygen_bond_angstrom": 2.311, "share_of_its_oxygens_on_Si": 0.8, "share_of_its_oxygens_on_Hf": 0.24}, "Ra": {"effective_coordination_number": 5.86, "oxygen_bond_angstrom": 2.792, "share_of_its_oxygens_on_Si": 0.5, "share_of_its_oxygens_on_Hf": 0.58}}, "Si_O_Si_bridges": 45, "oxygens_on_one_Si": 9, "O_O_bonds": 0}, "structure_from_the_learned_potentials": {"cell_angstrom": [10.5, 10.5, 29.0], "elements": "Si O Si O O O O O O Si O O O O Si Si O Si O Si O O O O Si O Si Si O O Si O O Si Si Si O O O Si O Si O O O Si Si Si Si O O O O O O O O O O O Si Si O O Si O O Si O O O O Hf O O O O O O O O O O O Hf Hf Hf O Hf O O O O O Hf Hf O O Hf O Hf O O O Hf O O O O Hf Hf O O Hf O O O O Hf Hf O O Hf Hf O O Hf O O Hf O O O Hf Hf O O O Hf O Hf O Hf O O O Ra O Ca O Ra O O Ca Ca Ca O O Ca Ca", "tags": "1110101011001010111000011000011000001001101011011110011011100010000111001111212221121112122211122121222212112221222121112112111221111221122122221111111111111111", "positions_angstrom": [[3.944, 9.811, 11.737], [10.316, 1.036, 10.418], [1.461, 8.645, 13.338], [9.895, 1.526, 6.277], [6.142, 3.917, 14.123], [2.95, 8.216, 5.555], [2.963, 9.203, 12.95], [3.954, 6.67, 8.979], [8.806, 3.574, 13.242], [6.348, 0.867, 12.421], [7.539, 0.433, 5.508], [5.524, 9.154, 5.48], [0.376, 9.813, 13.54], [8.316, 4.594, 7.92], [6.637, 9.17, 11.151], [4.426, 3.384, 8.802], [1.012, 5.132, 11.871], [7.253, 4.496, 9.12], [1.795, 2.574, 10.424], [0.412, 2.685, 6.82], [1.203, 8.597, 7.466], [1.874, 0.763, 8.444], [1.94, 2.366, 6.403], [7.118, 6.018, 9.744], [7.903, 6.304, 11.114], [10.326, 4.081, 6.255], [7.068, 9.426, 5.95], [8.041, 10.284, 8.549], [0.317, 2.795, 8.448], [5.812, 8.305, 9.955], [2.078, 4.741, 13.012], [9.375, 7.399, 7.5], [2.1, 6.208, 7.049], [9.219, 7.242, 5.883], [4.06, 9.236, 6.209], [2.875, 1.327, 7.254], [3.289, 5.775, 13.166], [3.12, 4.274, 8.474], [8.546, 5.795, 5.558], [7.226, 3.766, 12.943], [5.294, 8.822, 12.391], [1.636, 7.568, 6.276], [7.62, 7.818, 11.639], [5.764, 4.244, 8.449], [7.878, 3.581, 10.239], [3.134, 2.384, 11.286], [8.265, 1.59, 6.385], [4.38, 8.249, 9.233], [0.537, 6.653, 10.851], [4.364, 2.984, 10.398], [7.766, 9.92, 10.076], [0.289, 7.352, 5.35], [3.415, 0.221, 6.21], [9.486, 6.002, 10.995], [3.459, 9.049, 10.346], [9.588, 9.929, 8.214], [7.135, 5.331, 12.25], [3.283, 0.867, 11.801], [5.515, 0.19, 11.121], [7.849, 1.303, 7.964], [10.303, 8.498, 8.263], [2.657, 5.803, 8.523], [1.491, 6.074, 9.63], [7.112, 9.356, 7.582], [8.732, 4.411, 6.376], [4.313, 8.902, 7.76], [8.168, 8.371, 5.348], [0.904, 1.619, 9.433], [1.463, 4.476, 14.51], [10.458, 8.056, 9.84], [4.19, 2.051, 7.9], [7.878, 3.098, 5.884], [4.481, 10.095, 18.07], [4.334, 4.659, 16.275], [5.486, 0.664, 13.793], [0.999, 8.448, 19.179], [0.838, 4.293, 23.651], [7.708, 3.266, 19.282], [4.34, 4.294, 23.651], [0.839, 9.542, 23.651], [9.591, 1.884, 21.642], [4.355, 0.663, 19.978], [4.572, 3.176, 19.351], [7.839, 9.541, 23.65], [7.751, 10.123, 17.744], [4.127, 4.737, 18.19], [5.983, 7.185, 19.48], [4.341, 9.542, 23.651], [2.504, 7.287, 19.569], [6.09, 9.859, 21.831], [6.088, 1.886, 21.642], [9.591, 9.859, 21.83], [8.967, 8.647, 18.238], [6.732, 2.384, 12.186], [0.894, 4.58, 18.522], [2.589, 8.392, 23.222], [4.336, 7.102, 23.589], [9.883, 6.037, 18.087], [9.59, 3.142, 23.224], [9.336, 0.866, 17.695], [4.34, 5.727, 22.121], [7.842, 4.293, 23.652], [7.842, 7.1, 23.592], [4.341, 1.852, 23.598], [9.786, 7.444, 19.512], [2.589, 4.611, 21.833], [4.023, 8.273, 18.807], [5.266, 7.342, 14.679], [9.59, 4.606, 21.829], [6.09, 3.142, 23.225], [9.59, 8.391, 23.222], [7.882, 0.714, 19.942], [0.84, 7.1, 23.595], [4.341, 0.48, 22.126], [2.584, 7.138, 21.637], [4.305, 5.993, 19.982], [0.84, 1.851, 23.597], [2.762, 0.631, 17.892], [8.184, 4.892, 18.137], [5.702, 9.272, 14.706], [2.592, 1.889, 21.643], [2.459, 6.0, 17.968], [9.639, 1.927, 19.392], [2.59, 3.144, 23.226], [0.807, 0.753, 19.935], [6.339, 8.984, 18.752], [2.512, 1.885, 19.469], [6.091, 4.61, 21.833], [6.091, 7.135, 21.639], [6.171, 1.987, 19.579], [7.87, 6.322, 19.866], [2.47, 3.398, 17.972], [0.826, 3.204, 19.912], [7.841, 0.477, 22.124], [0.839, 5.729, 22.121], [7.273, 9.544, 15.901], [6.105, 5.727, 18.048], [7.84, 1.85, 23.593], [0.841, 0.479, 22.125], [0.882, 5.957, 20.073], [7.842, 5.726, 22.122], [9.593, 7.135, 21.639], [6.09, 8.392, 23.221], [2.591, 9.863, 21.834], [7.471, 10.174, 12.47], [1.578, 7.875, 14.765], [3.948, 2.392, 15.013], [4.393, 9.778, 16.092], [9.694, 9.718, 11.569], [8.153, 4.893, 16.231], [0.711, 9.679, 16.483], [9.84, 3.497, 17.835], [2.849, 3.275, 12.634], [9.864, 3.48, 11.093], [6.239, 5.583, 15.56], [9.829, 3.99, 15.127], [6.046, 0.969, 17.837], [0.928, 7.706, 12.067], [3.048, 6.371, 15.301], [5.124, 6.589, 12.432]]}, "structure_after_r2SCAN": {"cell_angstrom": [10.5, 10.5, 29.0], "elements": "Si O Si O O O O O O Si O O O O Si Si O Si O Si O O O O Si O Si Si O O Si O O Si Si Si O O O Si O Si O O O Si Si Si Si O O O O O O O O O O O Si Si O O Si O O Si O O O O Hf O O O O O O O O O O O Hf Hf Hf O Hf O O O O O Hf Hf O O Hf O Hf O O O Hf O O O O Hf Hf O O Hf O O O O Hf Hf O O Hf Hf O O Hf O O Hf O O O Hf Hf O O O Hf O Hf O Hf O O O Ra O Ca O Ra O O Ca Ca Ca O O Ca Ca", "tags": "1110101011001010111000011000011000001001101011011110011011100010000111001111212221121112122211122121222212112221222121112112111221111221122122221111111111111111", "positions_angstrom": [[3.938, 9.842, 11.641], [10.321, 1.041, 10.4], [1.495, 8.699, 13.277], [9.895, 1.526, 6.277], [6.51, 3.663, 14.108], [2.95, 8.216, 5.555], [2.994, 9.192, 12.84], [3.954, 6.67, 8.979], [9.015, 3.47, 13.0], [6.311, 0.904, 12.26], [7.539, 0.433, 5.508], [5.524, 9.154, 5.48], [0.475, 9.929, 13.453], [8.316, 4.594, 7.92], [6.624, 9.168, 11.08], [4.426, 3.384, 8.802], [1.072, 5.199, 11.883], [7.25, 4.517, 9.114], [1.795, 2.604, 10.398], [0.412, 2.685, 6.82], [1.203, 8.597, 7.466], [1.874, 0.763, 8.444], [1.94, 2.366, 6.403], [7.072, 6.014, 9.793], [7.938, 6.285, 11.126], [10.326, 4.081, 6.255], [7.068, 9.426, 5.95], [8.041, 10.284, 8.549], [0.317, 2.795, 8.448], [5.818, 8.268, 9.897], [2.198, 4.797, 12.974], [9.375, 7.399, 7.5], [2.1, 6.208, 7.049], [9.219, 7.242, 5.883], [4.06, 9.236, 6.209], [2.875, 1.327, 7.254], [3.436, 5.823, 12.988], [3.12, 4.274, 8.474], [8.546, 5.795, 5.558], [7.426, 3.651, 12.795], [5.281, 8.861, 12.238], [1.636, 7.568, 6.276], [7.584, 7.799, 11.624], [5.764, 4.244, 8.449], [7.934, 3.673, 10.256], [3.134, 2.407, 11.26], [8.265, 1.59, 6.385], [4.375, 8.242, 9.2], [0.561, 6.681, 10.847], [4.38, 3.005, 10.394], [7.792, 9.901, 10.077], [0.289, 7.352, 5.35], [3.415, 0.221, 6.21], [9.515, 6.016, 10.968], [3.445, 9.044, 10.278], [9.588, 9.929, 8.214], [7.225, 5.321, 12.316], [3.276, 0.871, 11.683], [5.533, 0.207, 10.956], [7.849, 1.303, 7.964], [10.303, 8.498, 8.263], [2.657, 5.803, 8.523], [1.496, 6.074, 9.624], [7.112, 9.356, 7.582], [8.732, 4.411, 6.376], [4.313, 8.902, 7.76], [8.168, 8.371, 5.348], [0.913, 1.616, 9.424], [1.658, 4.541, 14.487], [10.468, 8.061, 9.83], [4.19, 2.051, 7.9], [7.878, 3.098, 5.884], [4.949, 10.391, 17.734], [4.781, 4.996, 15.912], [5.399, 0.733, 13.584], [1.464, 8.764, 18.771], [1.306, 4.663, 23.252], [8.158, 3.603, 18.88], [4.808, 4.664, 23.252], [1.307, 9.913, 23.252], [10.059, 2.254, 21.243], [4.826, 1.028, 19.612], [5.073, 3.514, 18.927], [8.307, 9.912, 23.252], [8.176, 10.429, 17.258], [4.611, 5.094, 17.801], [6.43, 7.537, 19.1], [4.809, 9.912, 23.252], [2.958, 7.61, 19.18], [6.558, 10.23, 21.432], [6.556, 2.256, 21.243], [10.059, 10.229, 21.432], [9.438, 9.015, 17.847], [6.823, 2.358, 11.975], [1.337, 4.926, 18.071], [3.057, 8.762, 22.823], [4.804, 7.472, 23.19], [10.305, 6.372, 17.696], [10.058, 3.512, 22.825], [9.729, 1.241, 17.25], [4.808, 6.097, 21.722], [8.31, 4.663, 23.253], [8.31, 7.471, 23.193], [4.809, 2.222, 23.199], [10.231, 7.782, 19.093], [3.057, 4.981, 21.434], [4.527, 8.69, 18.729], [5.568, 7.464, 14.361], [10.058, 4.976, 21.43], [6.558, 3.512, 22.826], [10.058, 8.761, 22.823], [8.351, 1.069, 19.569], [1.308, 7.47, 23.196], [4.809, 0.85, 21.727], [3.052, 7.508, 21.238], [4.766, 6.316, 19.604], [1.308, 2.222, 23.198], [3.277, 1.022, 17.497], [8.593, 5.249, 17.742], [6.004, 9.377, 14.389], [3.06, 2.26, 21.244], [2.948, 6.37, 17.561], [10.074, 2.267, 18.957], [3.058, 3.514, 22.827], [1.269, 1.112, 19.521], [6.822, 9.3, 18.32], [2.982, 2.245, 19.061], [6.559, 4.98, 21.434], [6.559, 7.505, 21.24], [6.642, 2.306, 19.171], [8.331, 6.681, 19.498], [2.948, 3.757, 17.607], [1.262, 3.565, 19.478], [8.309, 0.847, 21.725], [1.307, 6.099, 21.722], [7.629, 9.772, 15.501], [6.562, 6.098, 17.677], [8.308, 2.221, 23.194], [1.309, 0.849, 21.726], [1.346, 6.279, 19.667], [8.31, 6.096, 21.723], [10.061, 7.505, 21.24], [6.558, 8.762, 22.822], [3.059, 10.233, 21.435], [7.39, 10.156, 12.472], [1.676, 7.95, 14.694], [4.176, 2.608, 14.988], [4.732, 9.764, 15.883], [9.723, 9.746, 11.563], [8.544, 5.155, 15.861], [1.17, 10.011, 16.267], [10.27, 3.828, 17.437], [2.901, 3.306, 12.592], [10.006, 3.57, 10.931], [6.668, 5.68, 14.959], [10.051, 3.871, 14.925], [6.487, 1.272, 17.436], [0.892, 7.758, 12.052], [3.434, 6.706, 15.052], [5.153, 6.642, 12.006]]}, "run_times": ["melt and quench of 2 cells with the learned potential PET-MAD, 64 runs (160 atoms): 3,443 to 6,582 s each on 4 vCPUs (AMD EPYC, Intel Xeon).", "r²SCAN relaxation, 127 runs (160 atoms): 231 to 2,718 s each on 16 vCPUs (AMD EPYC, Intel Xeon).", "HSE06 single point, 4 runs (160 atoms): 812 to 946 s each on 16 vCPUs (Intel Xeon)."]}